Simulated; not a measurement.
{"property": "hyperfine couplings of a paramagnetic defect, as ESR and ENDOR would see them", "host": "wurtzite AlN", "formula": "AlN", "defect": "Sr on a site of Al", "symbol": "Sr_Al", "charge": 0, "spin_S": "1/2", "method": "Every coupling is calculated by DFT, and not measured, in the plane-wave PAW program VASP 6.6.1 (a patched build), with the tensors as in Szász, Hornos, Marsman and Gali (Phys. Rev. B 88, 075202). Each is under its method's name: the screened hybrid HSE06; DD-PBE0, an unscreened hybrid with a share of 1/ε∞ = 0.236 of exact exchange (with ε∞ from r²SCAN in our DFT code); the meta-GGA r²SCAN; or the GGA PBEsol. With less exact exchange a trapped carrier tends to spread further. The cell has 160 sites, on r²SCAN's lattice from our DFT code, with the Γ point alone, a cutoff of 400 eV and the PAW files Al_GW, N and Sr_sv_GW. The starting structure and the spin came from an earlier search over sites, shapes and spins, in r²SCAN and HSE06 in our DFT code. HSE06 relaxed it at that spin, aiming at forces under 0.05 eV/Å. Each method was then made self-consistent at that one structure and spin, from HSE06's orbitals. To show the one k-point's error, which is probably smaller in the hybrids, PBEsol was also run on a 2×2×2 Monkhorst–Pack mesh. The contact term includes VASP's perturbative term for the core's polarisation at N, which VASP finds with a GGA's potential in every method. It leaves out the frozen core's polarisation at Al and Sr. The calculation is scalar-relativistic, with no spin–orbit coupling, and so has no g shift and no orbital term. It has no vibrations either. Nuclear spins, moments and abundances are from EasySpin's table, after Stone (IAEA INDC(NDS)-0658 and 0650).", "lab_check": "For nuclei other than transition-metal guests' own, the method passed its check against 73 measured couplings of 45 centres: HSE06's median error in a coupling's size was 7%, with 65 within 30%. DD-PBE0's was 7%, r²SCAN's 10% and PBEsol's 19%. HSE06's median error in 16 measured quadrupole couplings' sizes was 8%, and 58 of 71 centres had the point group of their source's model. Signs weren't checked, and many of the measured values were read from abstracts or from others' tables. Another 8 measured centres have no finished calculation.", "known_error": "In tests in HSE06 on a few centres, the largest coupling of the atom with the most spin changed by up to 7% in a cell twice as large (5 centres, in SiC, AlN, Si₃N₄ and HfO₂), by up to 3% with a higher cutoff and finer grids (9 centres), and by under 1% when relaxed further (10). In the first two of those tests, weaker couplings changed by up to 11% and 6%. All of those were at the Γ point. For five more centres in smaller cells of InGaZnO₄, In₂O₃ and ZnO, three of them at a mean-value point, the higher cutoff and finer grids changed none by over 4%. In narrower gaps the spin reaches further, and the errors are larger: for Se⁺ in Si, in PBEsol, 512 sites on a mesh changed the nearest Si's coupling by about 20%, and a weaker one by over a factor of two. Each PAW file was tested on a few small radicals or free ions, against all-electron X2C in PySCF in the same functional, with the coupling's operator by our own code. Each isotope below has VASP's error in a for the worst test with s-like spin, and for the worst with pure p or d spin, whose a comes from polarisation alone, where there was such a test. Those errors are percentages of the all-electron HSE06 value, and a positive one lies on the side away from zero. With p or d spin, much of r²SCAN's and PBEsol's difference from HSE06 in a is this error in the core's treatment, so b and the atoms' spins compare the functionals more fairly. The field gradients weren't tested in that way. Quadrupole couplings of B, Zn, Ga, Ge and In may be somewhat off. Searching 47 defects again, with three times the random moves, found a state that was over 0.1 eV lower at 5 of their 154 stable charges (3%), all in oxides.", "definitions": "Couplings are for H = S·A·I, with the state's whole spin S, and include the sign of the isotope's magnetic moment. The isotropic part a is the contact term. The axial part b is half of the dipolar principal value of largest size, so an axial tensor has a + 2b along its axis and a − b across it. At g = 2, 28.0 MHz splits a line by 1 mT. Vzz is the electric field gradient's principal value of largest size, and η is |Vxx − Vyy|/|Vzz|. In the methods other than HSE06, b and Vzz are from the principal values whose axes lie nearest to HSE06's. An atom's spin is the net spin, in electrons, of all the space that is nearer to it than to any other atom, so a vacancy's is shared among its neighbours. The parts by angular momentum are those within its PAW sphere, which misses much of a diffuse orbital and can take in some of a neighbour's. Places are in Å from the defect's middle. They and the axes are in the Cartesian frame of the primitive cell below. A small v is a vacancy.", "notes": ["The quadrupole coupling of Al may be somewhat too small, through its PAW file."], "structure_in_HSE06": {"in_words": "One Sr lies on a 4-fold site of Al, with 5 N at 2.28 to 2.95 Å.", "atoms_as_element_x_y_z_spin": ["Sr 0.00 0.00 0.00 0.05", "N -1.87 1.09 -0.72 0.75", "N 1.96 0.98 -0.64 0.02", "N 0.14 -2.19 -0.64 0.02", "N 0.13 -0.07 2.34 0.01"]}, "spin_on_all_atoms_by_element": {"HSE06": {"Al": 0.0, "N": 0.95, "Sr": 0.05}, "DD-PBE0": {"Al": 0.0, "N": 0.95, "Sr": 0.05}, "r²SCAN": {"Al": -0.01, "N": 0.95, "Sr": 0.05}, "PBEsol": {"Al": 0.02, "N": 0.93, "Sr": 0.06}, "PBEsol on the mesh": {"Al": 0.02, "N": 0.93, "Sr": 0.06}}, "isotopes": {"⁸⁷Sr": {"I": "9/2", "γ/2π_MHz/T": -1.851, "Q_barn": 0.305, "natural_abundance_percent": 7.0, "tests_on_radicals": {"with s-like spin": {"all_electron_a_in_HSE06_MHz": -405, "VASP's_error_percent": {"HSE06": -2, "r²SCAN": 24, "PBEsol": -1}}, "VASP's_error_in_b_in_HSE06_percent": 8}}, "¹⁴N": {"I": "1", "γ/2π_MHz/T": 3.078, "Q_barn": 0.02044, "natural_abundance_percent": 99.632, "tests_on_radicals": {"with s-like spin": {"all_electron_a_in_HSE06_MHz": 127, "VASP's_error_percent": {"HSE06": 2, "r²SCAN": 13, "PBEsol": 5}}, "with pure p spin": {"all_electron_a_in_HSE06_MHz": 26.2, "VASP's_error_percent": {"HSE06": 6, "r²SCAN": 67, "PBEsol": 22}}, "VASP's_error_in_b_in_HSE06_percent": 3}}, "²⁷Al": {"I": "5/2", "γ/2π_MHz/T": 11.103, "Q_barn": 0.1466, "natural_abundance_percent": 100.0, "tests_on_radicals": {"with s-like spin": {"all_electron_a_in_HSE06_MHz": 640, "VASP's_error_percent": {"HSE06": -1, "r²SCAN": -5, "PBEsol": 0}}, "with pure p spin": {"all_electron_a_in_HSE06_MHz": -118, "VASP's_error_percent": {"HSE06": 4, "r²SCAN": 11, "PBEsol": -4}}, "VASP's_error_in_b_in_HSE06_percent": 0}}}, "about_the_shells": "No symmetry was imposed on the runs. The approximate point group has those of the crystal's operations that keep the nearby atoms within 0.07 Å (0.2 Å in a flexible network, if its bonds match), and the main spins and their couplings within 15%, in HSE06 or on a mesh if one was run. Spins and tensors are averaged over it, since the supercell and its k-point often have less symmetry than the defect. Where they split like nuclei by more than that, the group found is too low. A shell is the nuclei of one element that lie about as far from the defect's middle and whose principal values match within about 5% of the largest, by symmetry or by chance. Its values are their mean, and its place, neighbours and axis are those of one of them. Only the defect's own atoms, those with the most spin and the most strongly coupled are given, and none that lies nearly as close to the defect's image in the next cell. The values are for one frozen structure, whose spin can be gathered on fewer atoms than ESR finds. A real centre that hops or tunnels between like distortions shows their average, and one on another of the host's sites may differ.", "approximate_point_group": "Cs", "shells": [{"nucleus": "⁸⁷Sr", "count": 1, "role": "the defect's own", "place_Å": "0.00 0.00 0.00", "from_the_nearest_atom_with_the_most_spin_Å": 2.28, "neighbours": "5 N at 2.28 to 2.95 Å", "spin_on_each_atom": {"HSE06": 0.054, "DD-PBE0": 0.054, "r²SCAN": 0.054, "PBEsol": 0.056, "PBEsol on the mesh": 0.055}, "spin_in_its_sphere_in_HSE06": {"p": 0.028, "d": 0.049, "f": 0.005}, "isotropic_a_MHz": {"HSE06": -9.06, "DD-PBE0": -8.09, "r²SCAN": -0.07, "PBEsol": 17.3, "PBEsol on the mesh": 14.0}, "axial_b_MHz": {"HSE06": -15.5, "DD-PBE0": -15.5, "r²SCAN": -15.8, "PBEsol": -16.3, "PBEsol on the mesh": -15.6}, "principal_values_in_HSE06_MHz": [-40.0, 6.49, 6.36], "axis_of_b_in_HSE06": "0.83 -0.48 0.27", "quadrupole_coupling_eQVzz/h_MHz": {"HSE06": 64.5, "DD-PBE0": 64.6, "r²SCAN": 63.9, "PBEsol": 65.9, "PBEsol on the mesh": 60.9}, "η_in_HSE06": 0.3}, {"nucleus": "¹⁴N", "count": 1, "role": "the one with the most spin in HSE06", "place_Å": "-1.87 1.09 -0.72", "neighbours": "3 Al at 1.90 to 1.93 Å and 1 Sr at 2.28 Å", "spin_on_each_atom": {"HSE06": 0.754, "DD-PBE0": 0.751, "r²SCAN": 0.687, "PBEsol": 0.539, "PBEsol on the mesh": 0.542}, "spin_in_its_sphere_in_HSE06": {"s": 0.019, "p": 0.499}, "isotropic_a_MHz": {"HSE06": 25.4, "DD-PBE0": 24.6, "r²SCAN": 43.3, "PBEsol": 15.6, "PBEsol on the mesh": 15.6}, "core's_part_of_a_in_HSE06_MHz": -36.2, "axial_b_MHz": {"HSE06": 36.2, "DD-PBE0": 36.1, "r²SCAN": 33.8, "PBEsol": 25.6, "PBEsol on the mesh": 25.7}, "principal_values_in_HSE06_MHz": [97.8, -10.9, -10.8], "axis_of_b_in_HSE06": "0.82 -0.48 0.31", "quadrupole_coupling_eQVzz/h_MHz": {"HSE06": 4.89, "DD-PBE0": 4.87, "r²SCAN": 4.3, "PBEsol": 3.01, "PBEsol on the mesh": 3.03}, "η_in_HSE06": 0.03}, {"nucleus": "²⁷Al", "count": 2, "place_Å": "-3.12 -0.09 0.08", "from_the_nearest_atom_with_the_most_spin_Å": 1.9, "neighbours": "4 N at 1.85 to 1.90 Å", "spin_on_each_atom": {"HSE06": -0.005, "DD-PBE0": -0.005, "r²SCAN": -0.006, "PBEsol": -0.002, "PBEsol on the mesh": -0.002}, "spin_in_its_sphere_in_HSE06": {"s": -0.003, "p": -0.006, "d": 0.003}, "isotropic_a_MHz": {"HSE06": -25.9, "DD-PBE0": -25.7, "r²SCAN": -24.1, "PBEsol": -17.1, "PBEsol on the mesh": -17.6}, "axial_b_MHz": {"HSE06": 0.69, "DD-PBE0": 0.69, "r²SCAN": 0.42, "PBEsol": 0.42, "PBEsol on the mesh": 0.44}, "principal_values_in_HSE06_MHz": [-26.9, -26.3, -24.6], "axis_of_b_in_HSE06": "0.57 0.69 -0.45", "quadrupole_coupling_eQVzz/h_MHz": {"HSE06": 6.18, "DD-PBE0": 6.17, "r²SCAN": 5.44, "PBEsol": 4.77, "PBEsol on the mesh": 4.76}, "η_in_HSE06": 0.95}, {"nucleus": "²⁷Al", "count": 1, "place_Å": "-1.49 0.87 -2.60", "from_the_nearest_atom_with_the_most_spin_Å": 1.93, "neighbours": "4 N at 1.86 to 1.93 Å", "spin_on_each_atom": {"HSE06": 0.0, "DD-PBE0": 0.0, "r²SCAN": -0.001, "PBEsol": 0.003, "PBEsol on the mesh": 0.002}, "spin_in_its_sphere_in_HSE06": {"s": -0.002, "p": -0.005, "d": 0.003}, "isotropic_a_MHz": {"HSE06": -19.5, "DD-PBE0": -19.3, "r²SCAN": -18.9, "PBEsol": -13.1, "PBEsol on the mesh": -13.0}, "axial_b_MHz": {"HSE06": 0.8, "DD-PBE0": 0.8, "r²SCAN": 0.61, "PBEsol": 0.61, "PBEsol on the mesh": 0.61}, "principal_values_in_HSE06_MHz": [-20.6, -19.9, -17.9], "axis_of_b_in_HSE06": "-0.44 0.26 0.86", "quadrupole_coupling_eQVzz/h_MHz": {"HSE06": 9.32, "DD-PBE0": 9.31, "r²SCAN": 8.58, "PBEsol": 7.87, "PBEsol on the mesh": 7.85}, "η_in_HSE06": 0.37}, {"nucleus": "¹⁴N", "count": 2, "place_Å": "-4.58 0.84 -0.55", "from_the_nearest_atom_with_the_most_spin_Å": 2.73, "neighbours": "4 Al at 1.85 to 1.90 Å", "spin_on_each_atom": {"HSE06": 0.052, "DD-PBE0": 0.053, "r²SCAN": 0.056, "PBEsol": 0.059, "PBEsol on the mesh": 0.059}, "spin_in_its_sphere_in_HSE06": {"s": 0.002, "p": 0.04}, "isotropic_a_MHz": {"HSE06": 4.13, "DD-PBE0": 4.05, "r²SCAN": 4.89, "PBEsol": 2.17, "PBEsol on the mesh": 2.45}, "core's_part_of_a_in_HSE06_MHz": -2.92, "axial_b_MHz": {"HSE06": 3.1, "DD-PBE0": 3.11, "r²SCAN": 3.3, "PBEsol": 3.22, "PBEsol on the mesh": 3.18}, "principal_values_in_HSE06_MHz": [10.3, 1.04, 1.03], "axis_of_b_in_HSE06": "0.99 0.11 -0.08", "quadrupole_coupling_eQVzz/h_MHz": {"HSE06": -0.15, "DD-PBE0": -0.14, "r²SCAN": -0.14, "PBEsol": -0.14, "PBEsol on the mesh": -0.15}, "η_in_HSE06": 0.67}, {"nucleus": "²⁷Al", "count": 2, "place_Å": "-3.00 5.35 0.05", "from_the_nearest_atom_with_the_most_spin_Å": 4.48, "neighbours": "4 N at 1.87 to 1.90 Å", "spin_on_each_atom": {"HSE06": 0.005, "DD-PBE0": 0.005, "r²SCAN": 0.005, "PBEsol": 0.005, "PBEsol on the mesh": 0.005}, "spin_in_its_sphere_in_HSE06": {"p": 0.003, "d": 0.002}, "isotropic_a_MHz": {"HSE06": 4.0, "DD-PBE0": 4.15, "r²SCAN": 3.53, "PBEsol": 1.18, "PBEsol on the mesh": 2.53}, "axial_b_MHz": {"HSE06": 1.67, "DD-PBE0": 1.68, "r²SCAN": 1.75, "PBEsol": 1.8, "PBEsol on the mesh": 1.79}, "principal_values_in_HSE06_MHz": [7.33, 2.35, 2.32], "axis_of_b_in_HSE06": "-0.02 0.95 0.32", "quadrupole_coupling_eQVzz/h_MHz": {"HSE06": -2.83, "DD-PBE0": -2.83, "r²SCAN": -2.68, "PBEsol": -2.52, "PBEsol on the mesh": -2.5}, "η_in_HSE06": 0.63}, {"nucleus": "²⁷Al", "count": 1, "place_Å": "-4.55 2.64 0.05", "from_the_nearest_atom_with_the_most_spin_Å": 3.19, "neighbours": "4 N at 1.87 to 1.90 Å", "spin_on_each_atom": {"HSE06": -0.001, "DD-PBE0": -0.001, "r²SCAN": -0.001, "PBEsol": 0.0, "PBEsol on the mesh": 0.0}, "isotropic_a_MHz": {"HSE06": 1.38, "DD-PBE0": 1.42, "r²SCAN": 1.0, "PBEsol": 0.57, "PBEsol on the mesh": 0.55}, "axial_b_MHz": {"HSE06": 0.72, "DD-PBE0": 0.72, "r²SCAN": 0.7, "PBEsol": 0.58, "PBEsol on the mesh": 0.62}, "principal_values_in_HSE06_MHz": [2.82, 0.73, 0.59], "axis_of_b_in_HSE06": "0.80 -0.46 -0.39", "quadrupole_coupling_eQVzz/h_MHz": {"HSE06": 2.17, "DD-PBE0": 2.17, "r²SCAN": 2.13, "PBEsol": 2.11, "PBEsol on the mesh": 2.12}, "η_in_HSE06": 0.71}, {"nucleus": "²⁷Al", "count": 2, "place_Å": "-2.99 3.54 -2.44", "from_the_nearest_atom_with_the_most_spin_Å": 3.2, "neighbours": "4 N at 1.87 to 1.90 Å", "spin_on_each_atom": {"HSE06": -0.001, "DD-PBE0": -0.001, "r²SCAN": -0.001, "PBEsol": 0.0, "PBEsol on the mesh": 0.0}, "isotropic_a_MHz": {"HSE06": 1.07, "DD-PBE0": 1.1, "r²SCAN": 0.95, "PBEsol": 0.81, "PBEsol on the mesh": 0.41}, "axial_b_MHz": {"HSE06": 0.52, "DD-PBE0": 0.52, "r²SCAN": 0.49, "PBEsol": 0.41, "PBEsol on the mesh": 0.42}, "principal_values_in_HSE06_MHz": [2.11, 0.58, 0.51], "axis_of_b_in_HSE06": "-0.37 0.75 -0.55", "quadrupole_coupling_eQVzz/h_MHz": {"HSE06": 2.49, "DD-PBE0": 2.49, "r²SCAN": 2.43, "PBEsol": 2.36, "PBEsol on the mesh": 2.33}, "η_in_HSE06": 0.86}], "agreement_between_methods": {"about": "Each is against HSE06. The overlap is 1 − Σ|s − s′|/Σ(|s| + |s′|) over all atoms, and is 1 where their spins are the same. The counts and the mean are over the shells above that have a principal value of 5 MHz or more in HSE06, and the mean is of the changes' sizes, in the principal value whose axis lies nearest to that of HSE06's largest. DD-PBE0 has nearly HSE06's share of exact exchange in this host, so their agreement is little test.", "DD-PBE0": {"overlap_of_the_atoms'_spins": 1.0, "shells_with_the_same_sign_of_a": "6 of 6", "same_strongest_shell": true, "mean_change_in_the_largest_principal_value_percent": 1}, "r²SCAN": {"overlap_of_the_atoms'_spins": 0.93, "shells_with_the_same_sign_of_a": "6 of 6", "same_strongest_shell": true, "mean_change_in_the_largest_principal_value_percent": 10}, "PBEsol": {"overlap_of_the_atoms'_spins": 0.79, "shells_with_the_same_sign_of_a": "5 of 6", "same_strongest_shell": true, "mean_change_in_the_largest_principal_value_percent": 36}}, "host_crystal": {"space_group": "P6_3mc", "primitive_cell_Å": ["3.1071 0.0000 0.0000", "-1.5536 2.6908 0.0000", "0.0000 0.0000 4.9789"], "supercell_matrix": [[-4, 0, 0], [1, -2, 2], [2, 5, 0]], "nearest_image_Å": 12.4}, "run_times": ["a rough start in PBEsol or PBEsol+U, an HSE06 relaxation, and the couplings in HSE06 and then in the three other methods, and in PBEsol on a mesh, in VASP (160 atoms): 3,495 s on 16 vCPUs (AMD EPYC)."]}